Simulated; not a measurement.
{"formula": "Cu4Al3", "space_group": "R-3", "property": "plasma frequency and Fermi velocity", "method": {"name": "r²SCAN", "program": "The DFT code and BoltzTraP2 26.3.1", "known_error": "In our tests on 28 metals, its plasma frequencies missed the measured ones by 13% in the median and were mostly too high, most of all in the magnets Fe and FeSn, at 1.7 and 2.6 times the measured."}, "notes": ["BoltzTraP2 interpolated the bands from 623 irreducible k-points. The sums over the Fermi surface are at 300 K, without spin–orbit coupling. The plasma frequency is Drude's, unscreened. All electrons are taken to have one mean free path λ, which isn't calculated. Correlations that make electrons heavier are left out."], "structure": {"cell": {"a": 10.976, "c": 5.081}, "sites": [["Cu", "3a", 0, 0, 0], ["Cu", "3b", 0, 0, 0.5], ["Cu", "18f", 0.0494, 0.2435, 0.1751], ["Al", "18f", 0.0475, 0.2339, 0.6779]], "relaxed_in": "r²SCAN", "starting_structure": "a calculated one from the Alexandria database"}, "values": {"plasma_frequency_eV": 6.01, "rms_fermi_velocity_1e5_m_per_s": 10.9, "resistivity_times_mean_free_path_1e-16_ohm_m2": 15.9, "lowest_plasma_frequency_eV": 5.85, "highest_plasma_frequency_eV": 6.09, "resistivity_times_mean_free_path_along_best_axis_1e-16_ohm_m2": 15.7, "resistivity_times_mean_free_path_along_worst_axis_1e-16_ohm_m2": 16.4}, "ground_state": {"method": "r²SCAN", "program": "dft", "energy_above_hull_meV_per_atom": 24, "magnetic_order": "none"}, "notes_on_the_results": {"notes": ["The plasma frequency is 6.09 eV in the ab plane and 5.85 along c, with a root mean square of 6.01. On their own k-mesh, these sums have 0.15 states per eV and atom at the Fermi level.", "The resistivity times λ is 15.7 × 10⁻¹⁶ Ω m² in the ab plane and 16.4 along c, with a harmonic mean of 15.9."]}, "run_times": {"this_property": ["r²SCAN single point with band energies, 4 runs (14 atoms, 288 k-points): from 29 s (bands at 86 k-points) to 70 s (bands at 623 k-points) on 4 vCPUs, summing to 2.8 min.", "r²SCAN single point with band energies (14 atoms, 288 k-points, bands at 320 k-points): 15 s on 16 vCPUs (Intel Xeon).", "BoltzTraP2, band interpolation and Boltzmann transport, 3 runs (14 atoms): from 12 s (5 bands, 86 irreducible k-points) to 13 s (6 bands, 623 irreducible k-points) on 4 vCPUs (Intel Xeon), summing to 38 s.", "Together these used 18 vCPU-minutes."]}}